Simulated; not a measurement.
{"formula": "NbRh2Pt", "space_group": "P4/mmm", "property": "optical response and colour of a metal", "method": {"name": "r²SCAN", "program": "dft", "known_error": "In our tests on 21 metals, its reflectance near 633 nm missed the measured one by 4 percentage points in the median, but by 19 to 28 in copper, TiN and AuAl₂, and in an earlier test by 38 in VN."}, "notes": ["The spectrum is that of independent particles, without local fields or spin–orbit coupling. The free electrons' damping isn't calculated, but taken as 0.1 eV. The transitions between bands are smeared by 0.1 eV, and their lifetimes, which would smooth peaks and dips, are left out.", "A reflectance is a flat surface's at normal incidence, and the colour is that of its mirror reflection in daylight. They and ε are means over polarisations. The film is free-standing and has that mean ε, and the sunlight is AM1.5G. The sphere is far smaller than the wavelength, and a value for a range is a mean over photon energy.", "The lowest plasmon is taken as the first energy at which ε₁ rises through zero with an ε₂ under 2, or under 5 if that zero is sharp. The strongest peak of energy loss can lie far higher. Over 8 eV ε₁ often grazes zero, so the plasmon can be many eV wide, and another zero could have counted. Its energy hasn't been tested against measurement."], "values": {"unscreened_plasma_energy_of_free_electrons_eV": 4.85, "least_unscreened_plasma_energy_over_polarisations_eV": 4.71, "polarisation_of_plasmon_and_onset": "none, as they are those of the mean ε", "lowest_plasmon_eV": 9.46, "interband_onset_eV": null, "reflectance_percent": {"450 nm": 66, "550 nm": 63, "633 nm": 64, "650 nm": 65}, "permittivity_at_633_nm": {"ε1": 6.9, "ε2": 43}, "interband_ε2": {"0.5 eV": 18, "0.75 eV": 40, "1 eV": 38, "1.25 eV": 34, "1.5 eV": 38, "2 eV": 41, "3 eV": 40, "5 eV": 8.0}, "colour_CIELAB": {"L*": 83, "a*": 1, "b*": -2, "C*": 3}, "sunlight_absorbed_by_an_opaque_piece_percent": 37, "daylight_through_a_10_nm_film_percent": 9, "width_of_hyperbolic_range_eV": 0.0, "absorption_of_a_small_sphere_in_water_um2_per_um3": {"400 to 700 nm": 6.0, "700 to 1350 nm": 2.4}, "mean_interband_ε2_from_800_to_2500_nm": 35}, "structure": {"cell": {"a": 3.931, "c": 3.835}, "sites": [["Nb", "1a", 0, 0, 0], ["Rh", "2e", 0, 0.5, 0.5], ["Pt", "1c", 0.5, 0.5, 0]], "relaxed_in": "r²SCAN", "starting_structure": "a calculated one from the Open Quantum Materials Database"}, "ground_state": {"method": "r²SCAN", "program": "dft", "energy_above_hull_meV_per_atom": 0, "magnetic_order": "none"}, "notes_on_the_results": {"notes": ["The free electrons' plasma energy is 4.85 eV (4.9 across c and 4.7 along c). The mean ε₁ first rises through zero at 0.59 eV, but with an ε₂ of 36 that is too damped to count as a plasmon. The lowest zero that is sharp, or has little loss, is the plasmon at 9.46 eV.", "Up to 8 eV, the mean ε₂ of the transitions between bands has local peaks of 40 at 0.9 eV and 55 at 1.8 eV. It is already over 1 at 0.3 eV, the lowest energy that is looked at, so no onset is given. A clear window, in which it stays under 1 just above the plasmon, is looked for only where the plasmon lies under 5 eV.", "The absorption of a small sphere of it in water has no strong, clear peak between 0.5 and 5 eV, but rises to 43 μm² per μm³ by 5 eV. The sphere's plasmon needs ε₁ near −3.5 and a small ε₂.", "From 2.50 eV to 2.73 eV, ε₁ is negative for one polarisation and positive for another. But to count as hyperbolic it has to be larger in size than ε₂ in both, and no such range is 0.05 eV wide. Within that stretch it comes nearest at 2.64 eV, where ε is 4.0 + 41i across c and −4.2 + 46i along c."]}, "run_times": {"this_property": ["r²SCAN single point with independent-particle optics (4 atoms, 972 k-points, 39 empty bands, k·p interpolation between the k-points): 3.3 min on 4 vCPUs (AMD EPYC)."]}}